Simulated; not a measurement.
{"formula": "MgRh2IrO6", "space_group": "R3", "property": "lattice thermal conductivity", "of": {"temperature_K": 300}, "method": {"name": "the phonons' Boltzmann equation with three-phonon, four-phonon and isotope scattering but none by spins, and wave-like tunnelling between branches, on forces from r²SCAN", "program": "The DFT code, phono3py 4.13 and FourPhonon 1.3, with our own scripts for the force constants", "known_error": "In our test of r²SCAN near 300 K on 44 crystals that are bonded in three dimensions, it lay typically 13% above single crystals' measured values and 50% above polycrystals', and one in ten was off by a factor of 2. None of those was a metal or a magnet, or held hydrogen."}, "notes": ["Rh and Ir are ordered here on sites with like surroundings, over which a real sample may mix them at random. The conductivity is the ordered model's. Scattering by disorder is left out, so the disordered alloy's may be several times lower, above all where it mixes unlike masses.", "The conductivity is a mean over directions, for the perfect lattice as it is at 0 K, whether or not that survives to this temperature.", "The force constants were fitted to the forces in 70 randomly displaced supercells, with Born charges found by perturbation theory with PBEsol+U, on the crystal as relaxed in that, with a U of 2.5 eV on Ir.", "The forces are those of the antiferromagnetic state that was calculated, at 0 K. Heat that the spins carry is left out, and so is their scattering of phonons. That scattering would lower the lattice's part, above all where the spins are disordered. In our test at 300 K, MnF₂, MnO and MnTe, and NiO and Fe₂O₃ with a U, came out at 0.7 to 1.4 times their measured conductivities, but Cr₂O₃ at 3.4 times.", "The strongest bonds set the cubic forces' share, which says little of a loosely held atom.", "The carriers' medians are weighted by the heat that each mode carries, and that of the free path needn't be the product of the other two. These medians follow whichever modes still carry the heat, so more scattering can raise them.", "Branches are counted from the lowest at each wavevector.", "The phonons' mesh has 1,089 wavevectors, and a listed mode's share of the heat is that of all its equivalent wavevectors together. The modes nearest Γ also stand for the longer waves that the mesh misses, so their shares, and those of the lowest frequencies, depend on the mesh.", "Tunnelling between branches is in the conductivity, and is left out of the shares of the heat and of the medians.", "The grains' walls are taken to scatter every phonon. The values by axis within one grain include tunnelling.", "An element's sites are numbered in the order in which the structure lists them.", "The heat capacity and the diffusivity too are the vibrations' alone.", "Wavevectors q are in the reciprocal axes of the conventional cell.", "The values leave out spin–orbit coupling.", "The remaining notes are on the crystal's structure and ground state.", "With spin–orbit coupling a gap in r²SCAN is usually too narrow, so it needn't be nearer the real one than the gap without.", "The magnetic orders were compared without spin–orbit coupling, which is strong on Ir, and can change which is lowest.", "r²SCAN can choose the wrong magnetic order, or give one to a crystal that really has none."], "caution": "The crystal's structure or ground state is in some doubt; see the notes after the results.", "structure": {"cell": {"a": 5.166, "c": 13.683}, "sites": [["Mg", "3a", 0, 0, 0], ["Rh", "3a", 0, 0, 0.2], ["Rh", "3a", 0, 0, 0.7048], ["Ir", "3a", 0, 0, 0.511], ["O", "9b", 0.0069, 0.3135, 0.1061], ["O", "9b", 0.0289, 0.6674, 0.2701]], "relaxed_in": "r²SCAN", "starting_structure": "a calculated one from the Alexandria database"}, "values": {"conductivity_W_per_m_K": 22, "conductivity_by_axis_W_per_m_K": {"a": 23, "b": 23, "c": 20}, "isotopically_pure_conductivity_W_per_m_K": 22, "conductivity_in_100_nm_grains_W_per_m_K": 11, "conductivity_by_axis_within_one_100_nm_grain_W_per_m_K": {"a": 11, "b": 11, "c": 10}, "frequency_below_which_heat_is_carried_in_100_nm_grains_cm-1": {"50%": 99, "90%": 187}, "percent_of_heat_by_the_lowest_three_branches_in_100_nm_grains": 86, "lattice_thermal_diffusivity_mm2_per_s": 7.6, "isochoric_heat_capacity_MJ_per_m3_K": 2.87, "heat_carriers": {"median_free_path_nm": 97, "median_speed_km_per_s": 3.4, "median_lifetime_ps": 27, "percent_of_heat_capacity_that_carries_half_the_heat": 1.1}, "frequency_below_which_heat_is_carried_cm-1": {"50%": 80, "90%": 138}, "percent_of_heat_by_frequency_cm-1": {"0 to 40": 13, "40 to 60": 19, "60 to 80": 18, "80 to 100": 19, "100 to 120": 15, "120 to 140": 7, "140 to 160": 2, "160 to 180": 1, "180 to 200": 2, "over 200": 4}, "percent_of_heat_by_branch": {"1": 34, "2": 28, "3": 31, "4": 2, "5": 1, "6": 1, "7 to 30": 3}, "modes_that_carry_the_most_heat": [{"branch": 3, "at": "q = (1/11, 0, 0)", "equivalent_wavevectors": 6, "frequency_cm-1": 44, "speed_km_per_s": 6.4, "lifetime_ps": 93, "percent_of_heat": 6.1}, {"branch": 2, "at": "q = (1/11, 0, 0)", "equivalent_wavevectors": 6, "frequency_cm-1": 28, "speed_km_per_s": 4.0, "lifetime_ps": 120, "percent_of_heat": 3.1}, {"branch": 1, "at": "q = (1/11, 0, 0)", "equivalent_wavevectors": 6, "frequency_cm-1": 22, "speed_km_per_s": 3.4, "lifetime_ps": 150, "percent_of_heat": 2.8}, {"branch": 3, "at": "q = (1/11, 0, 1/3)", "equivalent_wavevectors": 6, "frequency_cm-1": 68, "speed_km_per_s": 6.2, "lifetime_ps": 39, "percent_of_heat": 2.4}, {"branch": 3, "at": "q = (1/11, 1/11, 0)", "equivalent_wavevectors": 6, "frequency_cm-1": 75, "speed_km_per_s": 6.2, "lifetime_ps": 46, "percent_of_heat": 2.3}, {"branch": 3, "at": "q = (0, 0, 1/3)", "equivalent_wavevectors": 2, "frequency_cm-1": 46, "speed_km_per_s": 5.5, "lifetime_ps": 95, "percent_of_heat": 2.1}, {"branch": 3, "at": "q = (0, 1/11, 1/3)", "equivalent_wavevectors": 6, "frequency_cm-1": 70, "speed_km_per_s": 6.3, "lifetime_ps": 31, "percent_of_heat": 2.0}, {"branch": 3, "at": "q = (2/11, 0, 0)", "equivalent_wavevectors": 6, "frequency_cm-1": 86, "speed_km_per_s": 6.0, "lifetime_ps": 43, "percent_of_heat": 1.9}], "heat_capacity_weighted_anharmonic_linewidth_percent_of_frequency": 0.69, "cubic_forces_at_classical_thermal_displacements_percent_of_harmonic": 14, "four_phonon_percent_of_heat_carrying_phonons_scattering": 3, "tunnelling_percent_of_conductivity": 1}, "ground_state": {"method": "r²SCAN", "program": "dft", "energy_above_hull_meV_per_atom": 65, "magnetic_order": "antiferromagnetic"}, "notes_on_the_results": {"notes": ["The conductivity would be 3% higher without four-phonon scattering, and unchanged in the relaxation-time approximation.", "Our own correction for the longest sound waves, which phono3py's mesh samples poorly, gives 11% of the conductivity.", "By the fitted force constants, the lowest optical mode at Γ is 195 cm⁻¹, moving the atoms mostly along c, with 47% of its kinetic energy on Rh (47% on Rh1) and 43% on Ir; and the lowest mode of the waves that double the cell, at q = (0, 1/2, 1), is 110 cm⁻¹, moving the atoms mostly along c, with 48% of its kinetic energy on Ir, 32% on Rh (17% on Rh2 and 15% on Rh1) and 16% on O. A mode can be low because its atoms are heavy, so these shares needn't show which atom is held most loosely.", "A separate calculation of its harmonic spectrum, by frozen waves, found no imaginary mode at its own wavevectors.", "The remaining notes are on the crystal's structure and ground state.", "Without a U, the gap in r²SCAN of a compound with moments on an open d shell can be several times too narrow."]}, "run_times": {"this_property": ["Drawing of randomly displaced supercells: 2 s on 4 vCPUs (Intel Xeon).", "r²SCAN single point, 74 runs (spin-polarised): from 13 s (60 atoms, 2×2×2 k-mesh) to 2.1 min (100 atoms, 16 k-points) on 16 vCPUs, summing to 51 min.", "PBEsol+U single point, 12 runs (20 atoms, spin-polarised): from 6 s to 36 s (both of those: 49 k-points) on 4 vCPUs, summing to 4.0 min.", "PBEsol+U single point, 2 runs (20 atoms, spin-polarised): 16 s (256 k-points) and 17 s (196 k-points) on 16 vCPUs.", "PBEsol+U search for the lowest filling of the orbitals, 2 runs (20 atoms, 16 k-points, spin-polarised, light settings): 6 to 8 s each on 4 vCPUs (Intel Xeon).", "PBEsol+U relaxation (20 atoms, 108 k-points, spin-polarised, 5 steps): 18 s on 16 vCPUs (AMD EPYC).", "PBEsol+U single point with band energies, 2 runs (20 atoms, 196 k-points, spin-polarised): 22 s (bands at 61 k-points) and 24 s (bands at 119 k-points) on 16 vCPUs (AMD EPYC).", "PBEsol+U DFPT permittivity and Born charges with their ground state (20 atoms, 196 k-points, further k-points of its own for the field's response, spin-polarised): 2.6 min on 16 vCPUs (AMD EPYC).", "phono3py and FourPhonon, phonon Boltzmann transport with three-phonon scattering and randomly sampled four-phonon processes, after a fit of force constants to given forces (10 atoms, 1,089 three-phonon q-points): 4.6 min on 16 vCPUs (Intel Xeon).", "Together these used 16 vCPU-hours."]}}